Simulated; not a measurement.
{"formula": "Cu6AlGe", "space_group": "Pmm2", "property": "phonon-limited electrical resistivity", "method": {"name": "Harmonic phonons and their coupling to the electrons by linear response in r²SCAN, without spin–orbit coupling, and then the Boltzmann equation, whose result our own script scales to the converged plasma energy", "program": "dft", "known_error": "In our tests it gave 0.35 to 1.6 times the measured resistivities of 37 compounds, and typically 0.85 times."}, "notes": ["The mesh of phonons stands for a supercell 12 Å wide. The electrons' smearing of 0.4 eV, with which the phonons were calculated, can hide a weak charge-density wave. For the sums over the Fermi surface, the phonons and their coupling were interpolated onto a much denser mesh.", "The resistivity that is given without an axis is the inverse of the conductivity's mean over directions, the mean free path is a mean too, and the plasma energy a root mean square.", "In our tests on 20 superconductors, λ in r²SCAN was typically 1.5 times the value inferred from experiment."], "caution": "Some of these results are doubtful; see the notes after them.", "structure": {"cell": {"a": 4.172, "b": 5.197, "c": 4.504}, "sites": [["Cu", "1a", 0, 0, 0], ["Cu", "1d", 0.5, 0.5, 0.3328], ["Cu", "2g", 0, 0.2498, 0.5008], ["Cu", "2h", 0.5, 0.2521, 0.8309], ["Al", "1b", 0, 0.5, 0.9916], ["Ge", "1c", 0.5, 0, 0.3317]], "relaxed_in": "r²SCAN", "starting_structure": "a calculated one from the Open Quantum Materials Database"}, "values": {"resistivity_300K_microohm_cm": 6.4, "resistivity_by_axis_300K_microohm_cm": {"a": 4.7, "b": 7.3, "c": 8.2}, "resistivity_rise_300K_percent_per_K": 0.36, "resistivity_77K_microohm_cm": 1.0, "resistivity_of_8nm_wire_along_best_of_three_axes_300K_microohm_cm": 12, "current_weighted_mean_free_path_300K_nm": 15, "drude_lifetime_300K_fs": 14, "electronic_thermal_conductivity_by_wiedemann_franz_300K_W_per_m_K": 110, "plasma_energy_eV": 7.3, "plasma_energy_by_axis_eV": {"a": 8.3, "b": 7.0, "c": 6.6}, "root_mean_square_fermi_speed_1e6_m_per_s": 0.95, "states_of_both_spins_at_fermi_level_per_eV_per_atom": 0.28, "electron_phonon_coupling_lambda": 0.29, "transport_electron_phonon_coupling": 0.3, "phonon_energy_below_which_half_of_the_transport_coupling_lies_meV": 16, "phonon_energy_below_which_half_of_the_resistivity_at_77K_lies_meV": 14}, "ground_state": {"method": "r²SCAN", "program": "dft", "energy_above_hull_meV_per_atom": 16, "magnetic_order": "none"}, "notes_on_the_results": {"notes": ["In μΩ cm, the resistivity is 1207 times the transport coupling, λ_tr, over the square of the plasma energy in eV, times 0.96 for how fully 300 K excites the phonons, and times 0.99 for the rest: the current favours the states that scatter least, and the bands change within kT of the Fermi level. The rise with temperature and the value at 77 K are by Ziman's formula, which at 77 K lay 10 to 80% above the full Boltzmann equation in our tests.", "The wire is a square one along a, the best of three directions at right angles, whose walls scatter every electron diffusely. Wires in other directions may differ: in our two tests on cubic metals, they gave up to 7% more in NiAl, and about twice as much in ReO₃.", "The mean free path isn't scaled to the converged plasma energy, and its convergence with the mesh for the Fermi surface wasn't checked. With an eighth of the points on the mesh for the Fermi surface, the resistivity comes out 2% lower, and changes by up to 2% along single directions, and the wire's differs by 1%. The full mesh's density of states is within 3% of the converged one. The phonons' own mesh wasn't refined. The phonons were calculated directly at none of the wavevectors that would double the primitive cell, so an instability there could be missed."]}, "run_times": {"this_property": ["r²SCAN single point, 2 runs (8 atoms): 16 s (96 k-points) and 67 s (882 k-points) on 4 vCPUs (Intel Xeon).", "r²SCAN relaxation (8 atoms, 360 k-points, 5 steps): 14 s on 16 vCPUs (Intel Xeon).", "r²SCAN DFPT electron–phonon coupling with its ground state, Boltzmann resistivity and Eliashberg equations (8 atoms, 9×9×9 k-mesh, 3×3×3 q-mesh, 20×20×20 fine k- and q-mesh): 21 min on 60 vCPUs (Intel Xeon).", "Together these used 21 vCPU-hours."]}}